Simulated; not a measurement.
{"step": "H in the O vacancy + H on a nearby anion → the vacancy + H₂, in a cell of charge +2", "site": "a vacancy of O", "place": "2.0 Å into the amorphous InGaZn₄O₇ from interface 2, amorphous InGaZn₄O₇ over amorphous HfO₂", "stack": "amorphous HfO₂ on amorphous InGaZn₄O₇", "series": ["the reactions of one O vacancy (at O249, a vacancy of O) in a stack of amorphous HfO₂ on amorphous InGaZn₄O₇, by the reagent", "the step H in the O vacancy + H on a nearby anion → the vacancy + H₂, in a cell of charge +2, at the O vacancy of amorphous InGaZn₄O₇ in a stack of amorphous HfO₂ on amorphous InGaZn₄O₇, by its depth at interface 2, amorphous InGaZn₄O₇ over amorphous HfO₂"], "model": "The clean cell has 263 atoms and is 11.0 × 11.0 Å in the plane. It repeats 14 Å of amorphous InGaZn₄O₇ and 12 Å of amorphous HfO₂, with no vacuum. The periodic stack has 14 Å of amorphous InGaZn₄O₇ and 12 Å of amorphous HfO₂, with two abrupt interfaces and no hydrogen. Both glasses were melted and quenched together, with walls to keep their cations from mixing, on the learned potential NEP89, and then annealed on the learned potential PET-MAD, while a restraint kept the layers from polarising along the normal. This one was chosen from 10 that r²SCAN relaxed, by their energies, gaps, built-in fields and odd coordinations. r²SCAN aged it by keeping whichever of 560 local disturbances lowered it, and relaxed its atoms and its period at a fixed area. It is one model of many possible local structures.", "method": "Plane-wave PAW DFT in our DFT code, with waves that fade out about a cutoff of 510 eV and end at 561, the one k-point (¼, ¼, ¼) and 0.01 eV of Gaussian smearing. A model of springs sketched routes for this step, with its possible partners and the sides from which they meet. A learned potential followed those, and proposed 4 routes. The meta-GGA r²SCAN took a single point at each one's top, and relaxed the ends of each, with all atoms free in a fixed lattice. It ran a climbing-image nudged elastic band of five inner images on 2 of them, and the one with about the lowest top is given, with a preference for the named bonds and for low ends. The screened hybrid HSE06 then relaxed that route's ends and band again. The values in the double range-separated hybrid HISS are single points on HSE06's structures. A charge's periodic images are removed by this study's own solution of Komsa and Pasquarello's model for layered dielectrics. A band edge is the bulk's in the same functional, lined up by the potential in its layer. Every functional's start, top and end were solved with a search for lower electronic states. This is one step at one site of one model, and another mechanism can be lower. The energies have no vibrations, tunnelling or temperature.", "known_errors": "Against 10 measured activation energies of H₂'s reaction with dangling bonds and of the H's loss, with zero-point terms, HSE06 was 0.35 eV off on average (16% of their size). That missed our marks, but beat predicting no change between like cases. The others' mean misses were: HISS 0.36 eV (17%), r²SCAN 0.39 eV (18%). At the Si and Ge of a channel, its barriers counted from H₂ in the gas were on average 0.33 eV too low (21%), and its energies to free an H atom 0.48 eV too high (18%). Some of the measured barriers count from H₂ dissolved in the oxide, which could move that first error by 0.1 eV (6%) either way. Those are all in Si, SiGe, SiC or SiO₂, and no other material's, passivant's or step's energy was checked. In 162 cases drawn at random, a wider search from another seed found a top over 0.1 eV lower in r²SCAN for 11, by up to 1.05 eV (65% of its barrier). In 124 cases, VASP's r²SCAN barrier on the same structures differed by 0.01 eV on average (0.9%).", "notes": ["In HSE06 and r²SCAN the end's H₂ is stretched, so it is bound to the site and not free."], "conventions": "The reaction energy is the end's less the start's. Each is this route's own local minimum, with the reactants or the products side by side, and their lowest form can lie well under it. Atoms keep their numbers in the clean stack, but for added ones and the site's own H, which follow those, and z runs across the layers. Each near atom is given in one periodic image, so a bond may cross the cell's edge. An IAO charge is an atom's charge in our DFT code's intrinsic atomic orbitals. This thin cell's gap is wider than the bulk's, so it can hold a carrier on atoms that it would leave in a thick layer.", "bonds_in_HSE06": {"broken": ["Ga2–H264", "Zn23–H264", "Zn45–O198", "O126–H265"], "formed": ["Zn45–O108", "Zn45–O255", "Hf179–O198", "H264–H265"]}, "barrier_eV": {"HSE06": 1.8, "HISS": 1.84, "r²SCAN": 1.69}, "reverse_barrier_eV": {"HSE06": 0.72, "HISS": 0.77, "r²SCAN": 0.72}, "reaction_energy_eV": {"HSE06": 1.07, "HISS": 1.07, "r²SCAN": 0.97}, "agreement_of_the_functionals": {"spread_of_the_barrier": "0.15 eV, or 8% of HSE06's barrier", "all_give_the_reaction_energy_one_sign": true}, "paths": {"HSE06": {"distance_along_it_angstrom": [0.0, 1.34, 2.4, 3.64, 4.75, 6.33, 7.97], "uncorrected_energy_eV": [0.0, 0.2, 0.67, 1.27, 1.78, 1.5, 1.06], "lengths_angstrom": {"Ga2–H264": [1.6, 1.71, 2.45, 2.76, 2.91, 3.43, 3.66], "In17–H264": [2.6, 2.9, 3.15, 3.15, 3.17, 3.66, 3.61], "Zn23–H264": [1.87, 1.69, 1.66, 1.73, 1.97, 2.27, 2.63], "Zn45–O108": [2.66, 2.67, 2.96, 2.86, 2.58, 2.43, 2.11], "Zn45–O198": [1.94, 1.92, 1.9, 1.89, 1.92, 2.14, 3.3], "Zn45–O255": [3.47, 3.6, 3.71, 3.76, 3.66, 3.33, 2.02], "Zn45–H264": [3.27, 2.65, 1.89, 1.88, 1.98, 2.19, 2.75], "O126–H265": [1.01, 0.98, 0.97, 0.98, 1.39, 2.04, 2.38], "Hf179–O198": [3.24, 3.29, 3.29, 3.31, 3.23, 2.8, 2.28], "H264–H265": [2.86, 2.71, 2.44, 1.5, 0.88, 0.76, 0.78]}}, "r²SCAN": {"distance_along_it_angstrom": [0.0, 1.32, 2.37, 3.6, 4.84, 6.44, 8.02], "uncorrected_energy_eV": [0.0, 0.19, 0.58, 1.21, 1.68, 1.42, 0.97], "lengths_angstrom": {"Ga2–H264": [1.6, 1.71, 2.48, 2.78, 2.92, 3.45, 3.68], "In17–H264": [2.62, 2.9, 3.14, 3.15, 3.14, 3.58, 3.59], "Zn23–H264": [1.82, 1.67, 1.64, 1.7, 1.92, 2.28, 2.62], "Zn45–O108": [2.69, 2.67, 2.97, 2.9, 2.59, 2.43, 2.12], "Zn45–O198": [1.94, 1.92, 1.91, 1.89, 1.93, 2.17, 3.29], "Zn45–O255": [3.44, 3.59, 3.68, 3.77, 3.65, 3.29, 2.02], "Zn45–H264": [3.24, 2.68, 1.87, 1.86, 2.02, 2.18, 2.75], "O126–H265": [1.02, 0.99, 0.98, 0.98, 1.4, 2.08, 2.4], "Hf179–O198": [3.26, 3.32, 3.31, 3.35, 3.27, 2.79, 2.32], "H264–H265": [2.87, 2.72, 2.56, 1.55, 0.87, 0.77, 0.78]}}}, "hydrogen's_vibrations_in_r²SCAN": {"moving_atoms_with_all_others_held": ["H264", "H265"], "harmonic_modes_per_cm": {"start": [593, 1014, 1024, 1222, 1836, 2581], "top": ["28i", 285, 757, 1058, 1408, 2466], "end": [378, 470, 587, 793, 888, 3585]}, "zero_point_energy_to_add_eV": {"barrier": {"H": -0.142, "D": -0.101}, "reverse_barrier": {"H": -0.045, "D": -0.032}, "reaction_energy": {"H": -0.097, "D": -0.069}}}, "rates": {"about": "Estimates as (kT/h) exp(−barrier/kT), with any zero-point term above, and with no entropy or tunnelling. They are for atoms that already lie as at that end, so the supply of a reactant isn't in them. A barrier under 0.15 eV has none, nor has a path with no top between its ends, or an end that is held or that lies over a dip. The isotope ratio is from the harmonic partition functions of the modes above. An error of 0.1 eV is a factor of 18 at 125 °C, and of 6 at 400 °C.", "forward at 125 °C": {"log10_per_second": {"HSE06": -8.1, "HISS": -8.6, "r²SCAN": -6.7}, "spread_in_decades": 1.9, "rate_over_that_with_D_for_every_moving_H": 3.0}, "forward at 400 °C": {"log10_per_second": {"HSE06": 0.7, "HISS": 0.4, "r²SCAN": 1.6}, "spread_in_decades": 1.2, "rate_over_that_with_D_for_every_moving_H": 2.0}, "reverse at 125 °C": {"log10_per_second": {"HSE06": 4.4, "HISS": 3.7, "r²SCAN": 4.4}, "spread_in_decades": 0.7, "rate_over_that_with_D_for_every_moving_H": 1.9}, "reverse at 400 °C": {"log10_per_second": {"HSE06": 8.1, "HISS": 7.7, "r²SCAN": 8.1}, "spread_in_decades": 0.4, "rate_over_that_with_D_for_every_moving_H": 1.7}}, "electrons_in_HSE06": {"gap of amorphous InGaZn₄O₇, eV": 2.47, "start": {"iao_charges": {"H264": -0.26, "H265": 0.39, "Ga2": 0.86, "Zn23": 1.51, "Zn45": 1.5, "In17": 1.12, "O126": -0.81}}, "top": {"iao_charges": {"H264": -0.25, "H265": 0.13, "Ga2": 1.05, "Zn23": 1.5, "Zn45": 1.5, "In17": 1.12, "O126": -0.84}}, "end": {"iao_charges": {"H264": 0.09, "H265": -0.15, "Ga2": 1.05, "Zn23": 1.5, "Zn45": 1.54, "In17": 1.12, "O126": -0.93}}}, "ends_in_HSE06": {"start": [{"atom": "H264", "bonds_angstrom": {"Ga2": 1.596, "Zn23": 1.87}, "bond_angles_degrees": [100.6]}, {"atom": "H265", "bonds_angstrom": {"O126": 1.009}}, {"atom": "Ga2", "bonds_angstrom": {"H264": 1.596, "O121": 1.776, "O215": 1.886, "O126": 1.91}, "bond_angles_degrees": [93.7, 96.7, 106.2, 115.1, 118.9, 121.7]}, {"atom": "Zn23", "bonds_angstrom": {"H264": 1.87, "O107": 1.924, "O189": 2.022, "O221": 2.085, "O215": 2.162}}, {"atom": "Zn45", "bonds_angstrom": {"O198": 1.937, "O257": 1.954, "O242": 2.01}, "bond_angles_degrees": [98.6, 109.7, 139.7]}, {"atom": "In17", "bonds_angstrom": {"O189": 2.069, "O105": 2.075, "O202": 2.105, "O231": 2.229, "O242": 2.314}}, {"atom": "O126", "bonds_angstrom": {"H265": 1.009, "Ga2": 1.91, "In18": 2.202}, "bond_angles_degrees": [105.3, 108.4, 133.7]}], "end": [{"atom": "H264", "bonds_angstrom": {"H265": 0.777}}, {"atom": "H265", "bonds_angstrom": {"H264": 0.777}}, {"atom": "Ga2", "bonds_angstrom": {"O121": 1.743, "O126": 1.752, "O215": 1.83}, "bond_angles_degrees": [106.0, 120.3, 133.7]}, {"atom": "Zn23", "bonds_angstrom": {"O107": 1.93, "O189": 1.982, "O215": 2.047, "O221": 2.059}, "bond_angles_degrees": [83.8, 87.5, 102.3, 115.2, 115.5, 152.6]}, {"atom": "Zn45", "bonds_angstrom": {"O255": 2.025, "O242": 2.028, "O126": 2.05, "O108": 2.115, "O257": 2.191}}, {"atom": "In17", "bonds_angstrom": {"O105": 2.07, "O189": 2.077, "O202": 2.107, "O242": 2.213, "O231": 2.256}}, {"atom": "O126", "bonds_angstrom": {"Ga2": 1.752, "Zn45": 2.05, "In18": 2.084}, "bond_angles_degrees": [90.1, 133.9, 135.7]}]}, "near_atoms_in_HSE06_angstrom": {"start": {"H265": [-1.17, 0.67, -1.71], "H264": [0.83, 1.81, 0.0], "O126": [-1.1, 0.3, -0.77], "Zn45": [0.58, -1.13, -1.4], "Ga2": [-0.71, 1.74, 0.42], "Zn23": [1.63, 1.07, 1.51], "O215": [-0.44, 0.95, 2.11], "Zn65": [-0.27, -0.96, 2.46], "O257": [-0.85, -2.46, -1.37], "In18": [-2.52, -1.39, -0.71], "O242": [1.43, 0.18, -2.67], "O198": [2.2, -1.9, -0.66], "O222": [-0.22, -2.75, 1.67], "O189": [3.2, 1.0, 0.23], "O221": [1.8, -0.54, 2.83], "In17": [2.82, 1.73, -1.67], "O121": [-1.67, 3.23, 0.43], "Zn38": [3.69, -0.89, 0.05], "O255": [-1.13, 1.17, -3.34], "O105": [2.06, 3.52, -0.95], "O107": [2.35, 2.73, 2.17], "O263": [-3.5, -0.2, -2.22], "O108": [0.16, -2.05, -3.87], "Hf179": [2.23, -1.44, -3.86], "Zn55": [2.05, 4.26, 0.83], "Ga8": [1.7, 0.49, 4.41], "Hf151": [-2.84, 0.67, -4.17], "O202": [2.71, 2.21, -3.71], "O209": [4.07, -0.8, -3.01], "In12": [4.38, 2.38, 1.5], "Zn27": [-3.63, 3.46, 0.46], "O231": [4.94, 1.87, -2.36], "Hf173": [4.52, 0.88, -4.18]}, "top, those over 0.1 Å from the start": {"H265": [0.0, 0.0, 0.0], "H264": [0.87, -0.06, 0.07], "O126": [-1.37, 0.17, -0.07], "Zn45": [0.67, -1.25, -1.51], "Ga2": [-1.32, 1.68, 0.83], "O215": [-0.34, 1.12, 2.26], "O198": [2.26, -1.99, -0.72], "O121": [-1.72, 3.32, 0.46], "O255": [-1.11, 1.23, -3.52], "O105": [1.91, 3.44, -0.93], "Zn27": [-3.73, 3.57, 0.5]}, "end, those over 0.1 Å from the start": {"H265": [0.77, -0.61, 0.3], "H264": [1.26, -1.05, -0.12], "O126": [-1.32, 0.21, -0.5], "Zn45": [-0.41, -0.45, -2.21], "Ga2": [-1.17, 1.6, 0.55], "Zn23": [1.68, 0.96, 1.52], "O215": [-0.3, 1.02, 2.05], "O257": [-1.04, -2.4, -1.44], "In18": [-2.66, -1.38, -0.6], "O242": [1.41, 0.35, -2.63], "O198": [2.39, -1.88, -1.21], "Zn38": [3.7, -0.89, -0.15], "O255": [-1.06, 1.02, -3.45], "O105": [1.85, 3.48, -0.94], "O108": [0.1, -1.86, -3.7], "Hf179": [2.24, -1.47, -3.45], "O209": [4.16, -0.71, -2.93]}}, "other_routes_in_r²SCAN": ["Its top lies 0.14 eV under the given one's, and in it H264–H265 doesn't change as named."], "run_times": ["r²SCAN relaxation in our DFT code (263 atoms): 108 s on 16 vCPUs (AMD EPYC).", "r²SCAN single point with a search for lower states in our DFT code, 4 runs (263 to 264 atoms): 173 to 258 s each on 32 vCPUs (AMD EPYC, Intel Xeon).", "sketches of the reaction's routes from a model of springs: 5 s on 2 vCPUs (AMD EPYC).", "searches for saddles and their ends with a learned potential, and not DFT (264 atoms): 80 s on one shared H100.", "r²SCAN single point in our DFT code, 4 runs (264 atoms): 64 to 150 s each on 16 vCPUs (AMD EPYC, Intel Xeon).", "r²SCAN relaxation of a reaction's end in our DFT code, 8 runs (264 atoms): 224 to 933 s each on 16 vCPUs (AMD EPYC, Intel Xeon).", "r²SCAN elastic band in our DFT code, 2 runs (264 atoms): 1,932 to 2,803 s each on 32 vCPUs (AMD EPYC, Intel Xeon).", "HSE06 relaxation in our DFT code (263 atoms): 42 s on one H200.", "HSE06 single point with a search for lower states in our DFT code (263 atoms): 1,211 s on 32 vCPUs (AMD EPYC).", "HSE06 relaxation of a reaction's end in our DFT code, 2 runs (264 atoms): 21 to 30 s each on one H200.", "HSE06 elastic band in our DFT code (264 atoms): 212 s on one H200.", "HSE06 single point with a search for lower states in our DFT code, 3 runs (264 atoms): 62 to 72 s each on one H200.", "HISS single point with a search for lower states in our DFT code, 3 runs (264 atoms): 78 to 102 s each on one H200.", "HISS single point with a search for lower states in our DFT code (263 atoms): 1,617 s on 32 vCPUs (AMD EPYC).", "r²SCAN displacements of hydrogen in our DFT code, 3 runs (264 atoms): 460 to 695 s each on 16 vCPUs (AMD EPYC, Intel Xeon)."]}